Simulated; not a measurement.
{"formula": "Hf3Zn3Al", "space_group": "Imm2", "property": "Bader charges", "method": {"name": "r²SCAN, with Bader's analysis of the density", "program": "our DFT code", "known_error": "In our tests on over 100 crystals, our DFT code's and VASP's mean charges of an element differed by 0.01 e in the median, and by about 0.3 e at most, in perchlorates, where our DFT code's match a calculation with all the electrons."}, "notes": ["Sites are numbered by element in the order of the structure's list, and are given only where an element's atoms differ by 0.05 e or more.", "A Bader charge is not an oxidation state: in a salt it's usually smaller, and in an alloy it also counts how the atoms share the space.", "Our own script averages the atoms' charges, and gives any maximum of the density on a bond between two like atoms of a non-metal or metalloid to those atoms.", "Electrons between the atoms, as in an electride, count as an atom's unless the density has a maximum there.", "The values leave out spin–orbit coupling."], "values": {"mean_charges_e": {"Hf": 1.06, "Zn": -1.14, "Al": 0.26}, "charges_of_unlike_sites_e": {"Hf1": 0.98, "Hf2": 0.94, "Hf3": 1.25, "Zn1": -0.93, "Zn2": -1.46, "Zn3": -1.04}, "mean_basin_volumes_Å3": {"Hf": 17.1, "Zn": 19.2, "Al": 14.6}}, "structure": {"cell": {"a": 3.221, "b": 4.179, "c": 18.361}, "sites": [["Hf", "2a", 0, 0, 0], ["Hf", "2a", 0, 0, 0.4035], ["Hf", "2b", 0, 0.5, 0.1988], ["Zn", "2a", 0, 0, 0.5599], ["Zn", "2a", 0, 0, 0.8425], ["Zn", "2b", 0, 0.5, 0.6326], ["Al", "2b", 0, 0.5, 0.768]], "relaxed_in": "r²SCAN", "starting_structure": "a calculated one from the Alexandria database"}, "ground_state": {"method": "r²SCAN", "program": "our DFT code", "energy_above_hull_meV_per_atom": 36, "magnetic_order": "none"}, "run_times": {"this_property": ["Our DFT code, r²SCAN single point with Bader charges (7 atoms, 675 k-points): 50 s on 4 vCPUs (AMD EPYC)."]}}